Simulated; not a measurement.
{"formula": "LiBaErS3", "space_group": "Cmcm", "property": "refractive index and optical absorption", "method": {"name": "r²SCAN by independent particles, moved to HSE06's gap, without excitons, local fields, phonons or spin–orbit coupling", "program": "our DFT code", "known_error": "We have no test with 4f electrons held in the core, and in our tests on 54 other crystals with direct gaps over 1.2 eV, it missed the refractive index measured below the gap by 3% on average."}, "notes": ["The 4f electrons of Er are held in the core, so every transition from or to them is missing, and the real crystal can absorb light below these onsets.", "The onsets share the error of HSE06's gap. In our tests on six semiconductors with 4f electrons in the core, HSE06's gap was narrower than the measured one, mostly an edge of absorption, by 0.35 eV on average and by up to 0.6.", "Coordinates of k are in the reciprocal axes of the conventional cell.", "The remaining notes are on the crystal's structure and ground state.", "Er is calculated as trivalent, with its 4f electrons held in the core, so their moment and levels are left out. Its PAW file is pslibrary's, regenerated with an added f projector that was set by agreement with VASP.", "The gap in r²SCAN is usually too narrow, but the 4f levels that are left out, above all Pr's and Tb's, can really lie inside a wide gap, and make the real one narrower still."], "values": {"refractive_index_at_long_wavelengths": 2.25, "electronic_permittivity": 5.06, "refractive_index_at_589_nm": 2.35, "refractive_index_at_589_nm_by_polarisation": {"along a": 2.39, "along b": 2.32, "along c": 2.34}, "birefringence_at_long_wavelengths": 0.052, "birefringence_at_589_nm": 0.066, "abbe_number": 16, "onset_of_direct_absorption_at_1_per_μm_eV": 3.27, "onset_above_band_gap_eV": 0.54, "onset_of_direct_absorption_at_10_per_μm_eV": 4.37, "direct_absorption_at_589_nm_per_μm": 0, "efficiency_of_an_ideal_solar_cell_0.5_μm_thick_by_direct_absorption_percent": 2.2}, "structure": {"cell": {"a": 4.064, "b": 13.492, "c": 10.196}, "sites": [["Li", "4c", 0, 0.4704, 0.25], ["Ba", "4c", 0, 0.7445, 0.25], ["Er", "4a", 0, 0, 0], ["S", "4c", 0, 0.0649, 0.25], ["S", "8f", 0, 0.3706, 0.0591]], "relaxed_in": "r²SCAN", "starting_structure": "a calculated one, made by putting other elements into a structure from the Materials Project or the Crystallography Open Database and relaxing it with the learned potential PET-OMat"}, "ground_state": {"method": "r²SCAN", "program": "our DFT code", "energy_above_hull_meV_per_atom": 0, "magnetic_order_without_4f_moments": "none"}, "notes_on_the_results": {"notes": ["Every transition is moved up by 0.52 eV, which makes the least direct gap 2.91 eV, as in HSE06. The band gap in HSE06 is 2.73 eV, and without phonons nothing is absorbed between the two.", "The transition across r²SCAN's least direct gap, at the zone-boundary point k = (0, 1, 0), is weak: its Kane energy 2|p|²/m is 0.11 eV, as a mean over polarisations (0.00 along a, 0.00 along b and 0.32 along c). The first transition at that point whose mean Kane energy is 1 eV or more lies 0.80 eV higher.", "Direct absorption that is under 1 per μm, but can still matter in a thick piece, begins at the least direct gap of 2.91 eV.", "Some polarisation reaches 1 per μm at 3.23 eV, and at 3.56 eV all of them do, a spread of 0.33 eV. By axis, it is first reached at 3.23 eV along a, 3.56 eV along b and 3.43 eV along c.", "Up to 10 eV, the mean ε₂, smoothed by 0.1 eV, has peaks of 8.2 at 5.3 eV and 8.6 at 7.0 eV.", "Sunlight (AM1.5G) offers 3.7 mA/cm² above the band gap of 2.73 eV, of which a film 500 nm thick on a mirror, with no reflection at its front, absorbs 1.0 by direct transitions. With only the radiative loss of a perfect absorber with that gap, a film's efficiency would be 2.2%."]}, "run_times": {"this_property": ["Our DFT code, HSE06 single point with band energies (12 atoms, 48 k-points, bands at 1 k-point): 2.1 min on 16 vCPUs (Intel Xeon).", "Our DFT code, r²SCAN single point with independent-particle optics (12 atoms, 81 k-points, 115 bands, k·p interpolation between the k-points): 90 s on 4 vCPUs (Intel Xeon).", "Our DFT code, r²SCAN single point with independent-particle optics (12 atoms, 81 k-points, 1 k-point for the optics, 41 empty bands): 28 s on 4 vCPUs (Intel Xeon).", "Together these used 41 vCPU-minutes."]}}